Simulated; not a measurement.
{"formula": "Na3Ca2TaO6", "space_group": "Fddd", "property": "Seebeck coefficient against doping and temperature", "of": {"carriers": "electrons"}, "method": {"name": "Boltzmann equation at a constant relaxation time, on r²SCAN's bands with spin–orbit coupling", "program": "The DFT code and BoltzTraP2 26.3.1", "known_error": "In our only tests with gaps over 1 eV in r²SCAN, on three oxides and TiCoSb, whose gaps reach 2.2 eV, it fell short of all 14 measured coefficients, typically by a third. Our checks add no k-points between the lines that a note describes, so a value can occasionally be off by several times what they show, above all where many bands cross near an edge, as in a supercell."}, "notes": ["Each mass is that of one parabolic band with as many electrons and the same conductivity or Seebeck coefficient.", "The values without an axis are for grains of all orientations side by side.", "While one sign of carrier conducts, the coefficient depends on how the relaxation time changes with energy, and not on its length. The second set of values has scattering in proportion to the density of states, which in doped crystals missed measurements by more, nearly always falling short, and sometimes had the wrong sign.", "Doping only moves the Fermi level in the static crystal's bands, which is crude at 10²¹ per cm³. Phonon drag and polarons are left out, and whether the crystal can be so doped or so heated isn't calculated.", "The remaining notes are on the crystal's structure and ground state.", "In a wide-gap oxide of Ti, V, Nb, Ta, Mo or W, the gap in r²SCAN is typically 0 to 15% below the measured edge of absorption, by our tests."], "structure": {"origin_choice": 2, "cell": {"a": 6.573, "b": 9.459, "c": 19.596}, "sites": [["Na", "8a", 0.125, 0.125, 0.125], ["Na", "16g", 0.125, 0.125, 0.2885], ["Ca", "16g", 0.125, 0.125, 0.4556], ["Ta", "8b", 0.125, 0.125, 0.625], ["O", "16f", 0.125, 0.4125, 0.125], ["O", "32h", 0.0907, 0.3712, 0.8014]], "relaxed_in": "r²SCAN", "starting_structure": "a measured one from the Crystallography Open Database"}, "values": {"net_doping_per_cm3": [1e+18, 1e+19, 1e+20, 1e+21], "seebeck_coefficient_microvolt_per_K": {"300 K": [-542, -347, -174, -80], "600 K": [-676, -479, -288, -127], "900 K": [-740, -542, -346, -162]}, "seebeck_coefficient_with_scattering_by_density_of_states_microvolt_per_K": {"300 K": [-472, -276, -94, 0], "600 K": [-575, -377, -185, -31], "900 K": [-646, -448, -252, -74]}, "seebeck_coefficient_by_axis_microvolt_per_K": {"a": {"300 K": [-545, -349, -177, -86], "600 K": [-683, -485, -295, -134], "900 K": [-746, -548, -352, -167]}, "b": {"300 K": [-543, -347, -178, -82], "600 K": [-681, -483, -292, -129], "900 K": [-747, -549, -353, -169]}, "c": {"300 K": [-537, -342, -167, -63], "600 K": [-659, -462, -270, -107], "900 K": [-722, -523, -327, -143]}}, "conductivity_over_relaxation_time_1e18_per_ohm_m_s": {"300 K": [0.02, 0.2, 1.9, 13], "600 K": [0.014, 0.14, 1.3, 9.8], "900 K": [0.0093, 0.093, 0.91, 7.4]}, "conductivity_over_relaxation_time_by_axis_1e18_per_ohm_m_s": {"a": {"300 K": [0.031, 0.3, 2.8, 20], "600 K": [0.022, 0.22, 2.1, 16], "900 K": [0.015, 0.15, 1.5, 12]}, "b": {"300 K": [0.013, 0.13, 1.2, 8.7], "600 K": [0.0092, 0.091, 0.88, 6.7], "900 K": [0.0063, 0.063, 0.62, 5.1]}, "c": {"300 K": [0.017, 0.17, 1.6, 9.1], "600 K": [0.011, 0.11, 1.0, 6.8], "900 K": [0.0067, 0.067, 0.64, 4.9]}}, "fermi_level_above_the_conduction_band_bottom_eV": {"300 K": [-0.09, -0.03, 0.04, 0.16], "600 K": [-0.27, -0.15, -0.03, 0.12], "900 K": [-0.48, -0.3, -0.12, 0.08]}, "conductivity_mass_in_electron_masses": {"300 K": [1.4, 1.4, 1.5, 2.2], "600 K": [2.0, 2.0, 2.1, 2.9], "900 K": [3.0, 3.0, 3.1, 3.8]}, "seebeck_mass_in_electron_masses": {"300 K": [1.5, 1.5, 1.6, 2.8], "600 K": [2.1, 2.1, 2.1, 2.4], "900 K": [2.3, 2.3, 2.3, 2.3]}, "highest_power_factor_over_relaxation_time_1e10_W_per_m_K2_s": {"300 K": 8.6, "600 K": 17, "900 K": 20}, "doping_at_that_power_factor_per_cm3": {"300 K": 7e+20, "600 K": 6e+20, "900 K": 8e+20}, "seebeck_coefficient_at_that_power_factor_microvolt_per_K": {"300 K": -95, "600 K": -159, "900 K": -183}, "with_a_coefficient_of_at_least_100_microvolt_per_K": {"highest_power_factor_over_relaxation_time_1e10_W_per_m_K2_s": {"300 K": 8.5}, "doping_at_that_power_factor_per_cm3": {"300 K": 6e+20}, "seebeck_coefficient_at_that_power_factor_microvolt_per_K": {"300 K": -101}}, "gap_of_these_bands_eV": 4.81}, "ground_state": {"method": "r²SCAN", "program": "dft", "energy_above_hull_meV_per_atom": 0, "magnetic_order": "none"}, "notes_on_the_results": {"notes": ["The bands have a gap of 4.81 eV, against a gap of 4.83 eV without spin–orbit coupling.", "Within 0.3 eV of their bottom, the conduction bands have minima at Γ (one valley) and at the zone-boundary point k = (0, 1, 0) (one valley, shared by 2 bands, 0.12 eV higher). Here k is in the reciprocal axes of the conventional cell. Valleys with a barrier of under 15 meV between them count as one. Where two bands cross, the interpolation can make the crossing look like a valley.", "The sums count the calculated bands' states within 1.2 eV of the band edges, with BoltzTraP2's limit on the Fermi function's argument (fd._FD_XMAX) set to 60. For the second set, our script finds the mean squared velocity at each energy in bins of 0.005 meV, on up to eight randomly shifted k-meshes.", "BoltzTraP2 interpolated the bands from 266 k-points that symmetry leaves distinct, and misses further points near the edges by about 1 meV. The crystal's lattice planes lie up to 9.8 Å apart, so each k-point near a band edge was put on a line of 12 across the zone, at right angles to those planes. As a check, the sums were repeated with lines of half as many, and with a Fourier series that is smoother from one line to the next, each time with other random shifts. That changes the given tables of Seebeck coefficients and conductivities by 4% or less, with a coefficient's size taken as at least 86 μV/K and at most 500.", "The highest power factor is sought among the dopings of 10¹⁷ to 10²¹ per cm³ that give the coefficient the carriers' own sign, and leave the Fermi level within 0.5 eV of the gap. At 300 K its coefficient is under 100 μV/K in size, so the carriers' own conduction of heat would leave a poor thermoelectric."]}, "run_times": {"this_property": ["r²SCAN+SOC single point with band energies, 2 runs (24 atoms, 32 k-points): 28 s (bands at 30 k-points) and 53 s (bands at 87 k-points) on 16 vCPUs (AMD EPYC).", "r²SCAN+SOC single point with band energies (24 atoms, 32 k-points, bands at 187 k-points): 3.8 min on 16 vCPUs (Intel Xeon).", "BoltzTraP2, band interpolation and Boltzmann transport, 3 runs (24 atoms, 25 bands): from 40 s (140 irreducible k-points) to 43 s (266 irreducible k-points) on 4 vCPUs (AMD EPYC), summing to 2.0 min.", "BoltzTraP2, band interpolation and search for valleys (24 atoms, 25 bands, 85 irreducible k-points): 3 s on 4 vCPUs (Intel Xeon).", "Together these used 91 vCPU-minutes."]}}